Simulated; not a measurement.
{"formula": "NiGeSbO6", "space_group": "P-31c", "property": "refractive index and optical absorption", "method": {"name": "r²SCAN+U by independent particles, moved to HSE06's gap, without excitons, local fields, phonons or spin–orbit coupling", "program": "dft", "known_error": "We have no test on magnets, and in our tests on 54 other crystals with direct gaps over 1.2 eV, it missed the refractive index measured below the gap by 3% on average."}, "notes": ["Those differ slightly, which adds to the error of any difference between the runs, and can by itself fail a check.", "HSE06 can hold up moments and open a false gap in a compound that is really a metal, as many with one d electron or a mixed valence are.", "The onsets share the error of HSE06's gap. In our tests on 44 magnetic insulators of 3d metals, HSE06 missed the measured gap, mostly an edge of absorption, by 0.7 eV on average, and was usually too wide.", "The remaining notes are on the crystal's structure and ground state.", "In our tests on oxides, the gap in r²SCAN with a U missed measured ones by 0.5 eV on average, and was about as often too wide as too narrow.", "r²SCAN+U can choose the wrong magnetic order, or give one to a crystal that really has none."], "caution": "Some of these results are doubtful; see the notes after them.", "values": {"refractive_index_at_long_wavelengths": 3.02, "electronic_permittivity": 10.0, "refractive_index_at_589_nm": 1.22, "refractive_index_at_589_nm_by_polarisation": {"across c": 1.29, "along c": 0.39}, "birefringence_at_long_wavelengths": 2.172, "birefringence_at_589_nm": 1.331, "abbe_number": null, "onset_of_direct_absorption_at_1_per_μm_eV": 1.02, "onset_above_band_gap_eV": 0.06, "onset_of_direct_absorption_at_10_per_μm_eV": 1.15, "direct_absorption_at_589_nm_per_μm": 28, "efficiency_of_an_ideal_solar_cell_0.5_μm_thick_by_direct_absorption_percent": 28.9}, "structure": {"cell": {"a": 5.058, "c": 8.579}, "sites": [["Ni", "2b", 0, 0, 0], ["Ge", "2c", "1/3", "2/3", 0.25], ["Sb", "2d", "2/3", "1/3", 0.25], ["O", "12i", 0.0138, 0.3562, 0.1301]], "relaxed_in": "r²SCAN+U (U = 2.4 eV on Ni)", "starting_structure": "a calculated one from the Alexandria database"}, "ground_state": {"method": "r²SCAN+U", "program": "dft", "energy_above_hull_meV_per_atom": 171, "magnetic_order": "antiferromagnetic"}, "notes_on_the_results": {"notes": ["Every transition is moved up by 0.73 eV, which makes the least direct gap 1.02 eV, as in HSE06. The band gap in HSE06 is 0.95 eV, and without phonons nothing is absorbed between the two.", "The transition across r²SCAN+U's least direct gap is weak: its Kane energy 2|p|²/m is 0.16 eV, as a mean over polarisations (0.08 across c and 0.32 along c). No transition at that point up to 3.0 eV higher has a mean Kane energy of 1 eV.", "Some polarisation reaches 1 per μm at 1.02 eV, and at 1.16 eV all of them do, a spread of 0.14 eV.", "Up to 8 eV, the mean ε₂, smoothed by 0.1 eV, has peaks of 23 at 1.3 eV and 2.5 at 6.9 eV.", "Light of 589 nm lies above the direct gap, so the index there is the real part of a complex one, which we haven't tested and which can change fast with the wavelength. The mean index doesn't rise from 656 nm to 486, where it is 1.56 and 1.26, so it has no Abbe number.", "The mean indices, the absorption, its onsets and the efficiency are from n and k averaged over the three principal polarisations, whose permittivities are the eigenvalues of the complex tensor. The electronic permittivity is the mean of those eigenvalues in the static limit, and so needn't be the mean index squared. At 589 nm the three polarisations have indices of 0.51, 1.34 and 1.81, and coefficients 4πk/λ of 62, 9.9 and 12 per μm. The principal polarisations aren't all linear here, so their indices differ from those of linear ones, which give the birefringence. The calculated state has less symmetry than the space group, so the principal polarisations aren't those that the space group singles out, and this spectrum is that of one domain. A figure across c is from ε averaged over that plane. The onsets that are given for single polarisations are for linear ones, which needn't be these. Where the polarisations differ much, a real film or powder can be far from their mean, depending on its grains' size and orientation. For the first polarisation, ε₁ is negative, and a flat face would reflect 81% of the light, so the coefficient says how fast light dies away inside the crystal, and not how much of a beam is absorbed. Strong transitions at lower photon energies push at least one polarisation's ε₁ near or below zero there. Local fields and those transitions' lifetimes would move and weaken that resonance, so the values at this wavelength are only rough.", "Sunlight (AM1.5G) offers 50.7 mA/cm² above the band gap of 0.95 eV, of which a film 500 nm thick on a mirror, with no reflection at its front, absorbs 47.2 by direct transitions. With only the radiative loss of a perfect absorber with that gap, a film's efficiency would be 28.9%. That is as uncertain as the absorption near the edge.", "The shift exceeds the gap that it corrects, so the strength of the absorption near the edge is uncertain. Where that absorption is strong, the index is uncertain too, even at long wavelengths. In a magnet one shift for all transitions is crude, and those within an ion's own shell, which colour many such crystals, are missing. Its magnetic order, with its orbitals, has less symmetry than the given structure, and so adds to any difference between polarisations. Domains, or warmth, would average that part out. If p, d or f levels of Sb form a band edge, spin–orbit coupling mixes them, which can brighten a weak or forbidden transition, though not one that parity forbids, and can shrink the spread between polarisations.", "The order of its spins splits polarisations that the given structure makes alike, so the spread of the onsets is unsure, and the birefringence may owe something to that order.", "The remaining notes are on the crystal's structure and ground state.", "In its magnetic order, a distortion strains the crystal by up to 2.8% and shifts atoms by up to 0.08 Å, which is averaged out in the structure that is given.", "The ground state's band edges weren't searched for again with spin–orbit coupling, so its gap with that may be too wide."]}, "run_times": {"this_property": ["HSE06 single point with band energies (36 atoms, 20 k-points, bands at 9 k-points, spin-polarised): 2.7 min on 16 vCPUs (AMD EPYC).", "PBEsol+U single point, 2 runs (36 atoms, 12 k-points, spin-polarised): 21 to 29 s each on 4 vCPUs (AMD EPYC).", "PBEsol+U search for the lowest filling of the orbitals (36 atoms, 12 k-points, spin-polarised, light settings): 21 s on 4 vCPUs (AMD EPYC).", "HSE06 single point with band energies (36 atoms, 20 k-points, bands at 9 k-points, spin-polarised): 14 min on 16 vCPUs (AMD EPYC).", "r²SCAN+U single point with independent-particle optics, 2 runs (36 atoms, 384 k-points, spin-polarised): 12 min (1 k-point for the optics, 61 empty bands) and 3.4 h (111 empty bands, k·p interpolation between the k-points) on 16 vCPUs (AMD EPYC).", "Together these used 63 vCPU-hours."]}}